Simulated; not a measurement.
{"formula": "C16H16N2", "space_group": "Cc", "property": "band gap", "method": {"name": "HSE06, without phonons or spin–orbit coupling, but for the values that name the coupling", "program": "dft", "known_error": ""}, "notes": ["HSE06's band edges were sought on its k-mesh, at points where the ground state's bands lie at or near their edges, and where its own levels pointed to a narrower gap. So a place that symmetry doesn't fix is usually taken from those bands, and is only rough.", "Coordinates of k are in the reciprocal axes of the conventional cell."], "structure": {"cell": {"a": 17.623, "b": 7.568, "c": 12.049, "beta": 131.52}, "sites": [["C", "4a", 0, -0.0079, 0], ["C", "4a", 0.0026, 0.2276, 0.138], ["C", "4a", 0.0542, 0.1159, 0.6249], ["C", "4a", 0.0578, 0.1199, 0.2629], ["C", "4a", 0.0838, 0.0511, 0.7566], ["C", "4a", 0.1133, 0.4755, 0.892], ["C", "4a", 0.1492, 0.4121, 0.029], ["C", "4a", 0.1805, 0.4813, 0.8667], ["C", "4a", 0.2483, 0.3546, 0.1357], ["C", "4a", 0.2795, 0.4224, 0.9748], ["C", "4a", 0.2801, 0.1326, 0.6942], ["C", "4a", 0.3148, 0.3588, 0.1103], ["C", "4a", 0.3537, 0.0948, 0.5637], ["C", "4a", 0.3641, 0.0951, 0.698], ["C", "4a", 0.4656, 0.0904, 0.6355], ["C", "4a", 0.4753, 0.3368, 0.5074], ["H", "4a", 0.0744, 0.249, 0.6195], ["H", "4a", 0.0808, 0.17, 0.3657], ["H", "4a", 0.0971, 0.4044, 0.0475], ["H", "4a", 0.1267, 0.1342, 0.8546], ["H", "4a", 0.1552, 0.469, 0.2627], ["H", "4a", 0.2179, 0.0387, 0.6214], ["H", "4a", 0.2492, 0.2649, 0.6497], ["H", "4a", 0.2732, 0.3048, 0.2398], ["H", "4a", 0.3053, 0.1235, 0.8046], ["H", "4a", 0.3302, 0.4275, 0.9531], ["H", "4a", 0.3124, -0.0244, 0.4984], ["H", "4a", 0.3127, 0.2093, 0.4922], ["H", "4a", 0.3924, 0.3133, 0.1932], ["H", "4a", 0.4348, 0.2505, 0.4115], ["H", "4a", 0.4773, -0.0022, 0.5783], ["H", "4a", 0.4763, 0.4426, 0.8967], ["N", "4a", 0.0135, 0.4765, 0.2834], ["N", "4a", 0.4533, 0.0512, 0.8174]], "relaxed_in": "r²SCAN+rVV10", "starting_structure": "a measured one from the Crystallography Open Database"}, "values": {"band_gap_eV": 3.81, "gap_type": "indirect", "valence_top_at": "near k = (0, 0.4, 0)", "conduction_bottom_at": "zone-boundary point k = (1, 0, 0)", "least_direct_gap_eV": 3.85, "least_direct_gap_at": "zone-boundary point k = (1, 0, 0)", "band_gap_with_spin_orbit_eV": 3.81}, "ground_state": {"method": "r²SCAN+rVV10", "program": "dft", "energy_above_hull_meV_per_atom": 178, "band_gap_eV": 3.01, "magnetic_order": "none"}, "notes_on_the_results": {"notes": ["Spin–orbit coupling doesn't change the gap in r²SCAN on this structure, and so is taken not to change HSE06's.", "The remaining notes are on the crystal's structure and ground state.", "Its volume ends 8% smaller than in the measured structure from which it began. The calculation leaves out thermal and zero-point expansion."]}, "run_times": {"this_property": ["HSE06 single point with band energies (68 atoms, 12 k-points, bands at 5 k-points): 41 s on 16 vCPUs (AMD EPYC).", "r²SCAN single point, 2 runs (68 atoms): 7 s (18 k-points) and 14 s (60 k-points) on 16 vCPUs (AMD EPYC).", "r²SCAN single point with band energies, 2 runs (68 atoms, 18 k-points): 12 s (bands at 19 k-points) and 22 s (bands at 48 k-points) on 16 vCPUs (AMD EPYC).", "r²SCAN+SOC single point with band energies (68 atoms, 18 k-points, with a search for the band edges over many further k-points): 87 s on 16 vCPUs (AMD EPYC).", "Together these used 49 vCPU-minutes.", "Of these, the runs added for a study of the band edges with spin–orbit coupling (methods run: r²SCAN, r²SCAN+SOC) used 38 vCPU-minutes.", "A calculation may also rest on runs that weren't added for it."]}}